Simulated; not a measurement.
{"formula": "TaNi7P2", "space_group": "I4/mmm", "property": "Bader charges", "method": {"name": "r²SCAN, with Bader's analysis of the density", "program": "our DFT code", "known_error": "In our tests on over 100 crystals, our DFT code's and VASP's mean charges of an element differed by 0.01 e in the median, and by about 0.3 e at most, in perchlorates, where our DFT code's match a calculation with all the electrons."}, "notes": ["Sites are numbered by element in the order of the structure's list, and are given only where an element's atoms differ by 0.05 e or more.", "A Bader charge is not an oxidation state: in a salt it's usually smaller, and in an alloy it also counts how the atoms share the space.", "Our own script averages the atoms' charges, and gives any maximum of the density on a bond between two like atoms of a non-metal or metalloid to those atoms.", "Electrons between the atoms, as in an electride, count as an atom's unless the density has a maximum there.", "The values leave out spin–orbit coupling."], "structure": {"cell": {"a": 3.674, "c": 17.564}, "sites": [["Ta", "2a", 0, 0, 0], ["Ni", "2b", 0, 0, 0.5], ["Ni", "4d", 0, 0.5, 0.25], ["Ni", "8g", 0, 0.5, 0.1029], ["P", "4e", 0, 0, 0.3227]], "relaxed_in": "r²SCAN", "starting_structure": "a calculated one from the Alexandria database"}, "values": {"mean_charges_e": {"Ta": 1.36, "Ni": -0.08, "P": -0.4}, "charges_of_unlike_sites_e": {"Ni1": -0.38, "Ni2": 0.21, "Ni3": -0.14}, "mean_basin_volumes_Å3": {"Ta": 12.8, "Ni": 11.3, "P": 13.2}}, "ground_state": {"method": "r²SCAN", "program": "our DFT code", "energy_above_hull_meV_per_atom": 33, "magnetic_order": "none"}, "run_times": {"this_property": ["Our DFT code, r²SCAN single point with Bader charges (10 atoms, 800 k-points): 45 s on 4 vCPUs (AMD EPYC)."]}}